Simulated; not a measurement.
{"formula": "FeSnRuO6", "space_group": "P4_2nm", "property": "relaxed structure and formation energy", "method": {"name": "r²SCAN", "program": "dft", "known_error": "On oxides and halides in our tests, it missed measured formation enthalpies by 0.07 eV per atom and volumes by 1% on average. Its competing phases and elements may have used any of our builds. Put on one zero, their energies agreed within 0.13 meV per atom in nine of ten, but about one magnetic run in fifty ended in another state."}, "notes": ["A learned potential took the relaxation's first steps, and DFT finished it. No distortion of lower symmetry was looked for, except any that an order of spins or orbitals brings, so the crystal may be unstable against one.", "The values with spin–orbit coupling rest on a further run, with no atom moved and the spins started along c. All the others leave it out.", "The hull is built from a list of measured and predicted phases of these elements, in the same method. Most of those were relaxed by a learned potential and then loosely by DFT, which in a few left the potential's cell as it was.", "In our tests the cohesive energies of 22 transition metals missed by 0.4 eV per atom on average, and a compound carries its elements' errors in proportion.", "A label such as O1 counts that element's sites, in the structure's order.", "Our list of phases has no other structure of this formula, so none was compared.", "Without a U, r²SCAN can turn an insulating oxide or halide with moments into a metal.", "The magnetic orders were compared without spin–orbit coupling, which is strong on Ru, and can change which is lowest.", "r²SCAN can give a metal moments that are too large, or that the real one lacks, and can choose the wrong order."], "caution": "Some of these results are doubtful; see the notes after them.", "values": {"formation_energy_eV_per_atom": -1.465, "energy_above_hull_meV_per_atom": 42, "cohesive_energy_eV_per_atom": 4.94, "band_gap_eV": 0.0, "states_at_fermi_level_per_eV_per_atom": 0.04, "unenhanced_sommerfeld_coefficient_mJ_per_K2_per_mol_of_atoms": 0.09, "density_g_per_cm3": 6.23, "volume_Å3_per_atom": 11.01, "magnetic_order": "ferrimagnetic", "kind_of_order_is_decided_in_this_method": true, "net_moment_μB_per_formula_unit": 2.01, "formation_energy_with_spin_orbit_eV_per_atom": -1.462, "band_gap_with_spin_orbit_eV": 0.0, "states_at_fermi_level_with_spin_orbit_per_eV_per_atom": 0.04, "dimensions_of_bonding": 3, "is_polar": true, "nearest_neighbours_Å": {"Ru–O": 1.94, "Fe–O": 1.99, "Sn–O": 2.04}, "neighbours": {"Fe": "6 O (2 at 1.99, 2 at 2.00 and 2 at 2.01 Å) [FeO₆ octahedron, angles 75 to 101°]", "Sn": "6 O (2 at 2.04, 2 at 2.05 and 2 at 2.07 Å) [SnO₆ octahedron, angles 77 to 101°]", "Ru": "6 O (2 at 1.94, 2 at 1.95 and 2 at 1.96 Å) [RuO₆ octahedron, angles 78 to 100°]", "O1": "1 Ru at 1.96 Å, 1 Fe at 2.01 Å and 1 Sn at 2.04 Å", "O2": "1 Ru at 1.95 Å, 1 Fe at 1.99 Å and 1 Sn at 2.07 Å", "O3": "1 Ru at 1.94 Å, 1 Fe at 2.00 Å and 1 Sn at 2.05 Å"}, "shortest_distances_of_other_pairs_Å": {"Fe–Sn": 3.06, "Sn–Ru": 3.09, "Fe–Ru": 3.11}, "lowest_mixture_of_other_formulas": [{"formula": "FeRuO4", "space_group": "P2_1/c", "share_of_atoms": 0.667, "formation_energy_eV_per_atom": -1.326, "structure_is_from": "Alexandria"}, {"formula": "SnO2", "space_group": "P4_2/mnm", "share_of_atoms": 0.333, "formation_energy_eV_per_atom": -1.869, "structure_is_from": "the Materials Project"}], "energy_above_that_mixture_meV_per_atom": 42}, "structure": {"cell": {"a": 4.624, "c": 9.269}, "sites": [["Fe", "2a", 0, 0, 0], ["Sn", "2a", 0, 0, 0.3305], ["Ru", "2a", 0, 0, 0.6644], ["O", "4c", 0.1877, 0.1877, 0.8287], ["O", "4c", 0.1955, 0.1955, 0.5055], ["O", "4c", 0.2027, 0.2027, 0.1617]], "relaxed_in": "r²SCAN", "before_relaxation": {"source": "a calculated one from the Alexandria database", "space_group": "P4_2nm", "cell": {"a": 4.693, "c": 9.449}, "sites": [["Fe", "2a", 0, 0, 0], ["Sn", "2a", 0, 0, 0.3339], ["Ru", "2a", 0, 0, 0.6675], ["O", "4c", 0.1876, 0.1876, 0.8319], ["O", "4c", 0.1951, 0.1951, 0.5096], ["O", "4c", 0.2052, 0.2052, 0.1641]]}}, "notes_on_the_results": {"notes": ["The states at the Fermi level are averaged over about 0.1 eV. Its bands overlap so little that this average may be what gives it most of them, so they and the Sommerfeld coefficient are only rough.", "Through its 6 O, Fe shares edges with 1 Sn and 1 Ru, and corners with 4 Sn and 4 Ru. Through its 6 O, Sn shares edges with 1 Fe and 1 Ru, and corners with 4 Fe and 4 Ru. Through its 6 O, Ru shares edges with 1 Fe and 1 Sn, and corners with 4 Fe and 4 Sn.", "The formation energy is relative to ferromagnetic bcc Fe, grey Sn, hcp Ru and O₂ molecules.", "It has no gap, as the valence and conduction bands overlap, by at least 0.05 eV.", "With spin–orbit coupling it has no gap, as the valence and conduction bands, of both spins together, overlap by at least 0.06 eV. Without it there is none, as they overlap by at least 0.05 eV. The two overlaps come from different k-points, so a change in them needn't all be the coupling's."]}, "run_times": {"relaxation_and_ground_state": ["The learned potential PET-OMat, first guess at the structure, which DFT may not use (18 atoms): 10 s on 4 vCPUs (AMD EPYC).", "r²SCAN single point, 12 runs (18 atoms): from 13 s (100 k-points, light settings) to 42 s (192 k-points, spin-polarised) on 4 vCPUs (AMD EPYC), summing to 4.9 min.", "r²SCAN single point, 11 runs (spin-polarised): from 12 s (36 atoms, 75 k-points, light settings) to 23 s (36 atoms, 64 k-points, light settings) on 16 vCPUs (AMD EPYC), summing to 3.2 min.", "r²SCAN relaxation, 5 runs (18 atoms): from 12 s (196 k-points, 3 steps) to 22 s (192 k-points, spin-polarised, 6 steps) on 16 vCPUs (AMD EPYC), summing to 87 s.", "r²SCAN single point with band energies, 3 runs (18 atoms, 432 k-points, spin-polarised): from 23 s (bands at 6 k-points) to 86 s (bands at 364 k-points) on 16 vCPUs (AMD EPYC), summing to 2.4 min.", "r²SCAN single point with density of states (18 atoms, 128 k-points, 1,024-point k-mesh for the density of states, spin-polarised): 27 s on 16 vCPUs (AMD EPYC).", "r²SCAN+SOC single point with density of states (18 atoms, 128 k-points, 1,024-point k-mesh for the density of states): 57 s on 16 vCPUs (AMD EPYC).", "r²SCAN+SOC single point with band energies (18 atoms, 128 k-points, bands at 19 k-points): 27 s on 16 vCPUs (AMD EPYC).", "Together these used 2.7 vCPU-hours."]}}